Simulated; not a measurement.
{"formula": "Pb7Bi4Se13", "space_group": "C2/m", "property": "relaxed structure and ground state", "method": {"name": "revPBE+D3", "program": "dft", "in_general": "The crystal is relaxed with density functional theory in a plane-wave PAW code, using revPBE+D3, with spin. That is revPBE, a GGA functional, with the D3(BJ) correction for dispersion forces. DFT starts from a learned potential's guess (PET-MAD or PET-OMat) where that lies near the starting structure, and from the starting structure too where the guess goes far. A few collinear magnetic orders are tried wherever a moment survives, and the relaxation keeps the starting symmetry unless such an order lowers it. All this is at 0 K, for perfectly ordered crystals, without zero-point energy, spin–orbit coupling or a Hubbard U.", "caveats": ["Spin–orbit coupling, which is left out, may narrow or close this gap. In our tests on 266 insulators with bismuth, pooled over methods from PBE and r²SCAN to hybrids and G₀W₀, it took 0.45 eV off the gap in the median, and up to 1.7.", "The real crystal has Pb and Bi partly mixed. This is an ordered model of it."]}, "caution": "Some of these results are doubtful; see the notes after them.", "values": {"volume_Å3_per_atom": 29.13, "density_g_per_cm3": 7.87, "formation_energy_eV_per_atom": -0.482, "band_gap_eV": 0.51, "least_direct_gap_eV": 0.51, "magnetic_order": "none"}, "structure": {"cell": {"a": 14.051, "b": 4.235, "c": 23.695, "beta": 97.4}, "sites": [["Pb", "2a", 0, 0, 0], ["Pb", "4i", 0.1498, 0, 0.5406], ["Pb", "4i", 0.2533, 0, 0.2791], ["Pb", "4i", 0.4829, 0, 0.1606], ["Bi", "4i", 0.2557, 0, 0.9156], ["Bi", "4i", 0.4439, 0, 0.6201], ["Se", "2d", 0, 0.5, 0.5], ["Se", "4i", 0.0787, 0, 0.6508], ["Se", "4i", 0.1241, 0, 0.1182], ["Se", "4i", 0.1459, 0, 0.8092], ["Se", "4i", 0.2059, 0, 0.4117], ["Se", "4i", 0.3673, 0, 0.0385], ["Se", "4i", 0.3933, 0, 0.731]], "relaxed_in": "revPBE+D3", "starting_structure": "a calculated one from the Materials Project", "before_relaxation": {"space_group": "C2/m", "cell": {"a": 14.303, "b": 4.3, "c": 23.938, "beta": 97.31}, "sites": [["Pb", "2a", 0, 0, 0], ["Pb", "4i", 0.1465, 0, 0.542], ["Pb", "4i", 0.2673, 0, 0.2819], ["Pb", "4i", 0.4892, 0, 0.1632], ["Bi", "4i", 0.2515, 0, 0.9133], ["Bi", "4i", 0.4385, 0, 0.6227], ["Se", "2d", 0, 0.5, 0.5], ["Se", "4i", 0.0767, 0, 0.6525], ["Se", "4i", 0.1264, 0, 0.1182], ["Se", "4i", 0.1423, 0, 0.8068], ["Se", "4i", 0.2078, 0, 0.4104], ["Se", "4i", 0.3684, 0, 0.0399], ["Se", "4i", 0.3769, 0, 0.7303]]}}, "notes_on_the_results": {"notes": ["Relaxed Pb₇Bi₄Se₁₃: space group C2/m, 24 atoms in the primitive cell, 29.13 Å³ per atom, 7.87 g/cm³", "Neighbours: Pb1, Pb2 and Pb4 have 6 Se at 2.91 to 3.25 Å [PbSe₆ octahedron, uneven bonds, angles 84 to 97°]. Pb3 has 7 Se at 2.94 to 3.44 Å [1 more Se at 4.01 Å]. Bi1 and Bi2 have 6 Se at 2.78 to 3.12 Å [BiSe₆ octahedron, uneven bonds, angles 85 to 95°]. Se1 has 2 Bi at 3.05 Å and 4 Pb at 3.05 Å. Se2 has 2 Bi at 2.87 Å and 3 Pb (1 at 2.91 and 2 at 3.44 Å). Se3 has 2 Bi at 2.88 Å and 3 Pb (1 at 3.10 and 2 at 3.15 Å). Se4 has 1 Bi at 2.78 Å and 4 Pb (2 at 2.93 and 2 at 3.41 Å). Se5 has 2 Bi at 3.01 Å and 4 Pb (2 at 3.05, 1 at 3.25 and 1 at 3.29 Å). Se6 has 3 Bi (2 at 3.02 and 1 at 3.12 Å) and 3 Pb (2 at 3.04 and 1 at 3.13 Å). Se7 has 1 Bi at 2.81 Å and 3 Pb (1 at 2.91 and 2 at 2.94 Å).", "DFT ends in this structure from the starting structure. From a learned potential's guess it ends with 2 of the 24 atoms over 0.15 Å from their places here, by up to 0.16 Å for Pb. That is 71 meV lower for all 24 atoms together.", "Formation energy: −0.482 eV per atom, from fcc Pb (space group Fm-3m), rhombohedral Bi (space group R-3m) and trigonal Se (space group P3_121).", "D3's coefficients for Pb aren't steady in this crystal. As its lengths go from 85% to 102%, their change moves D3's energy by 11.8 meV per atom, by the program s-dftd3. In our tests of HSE06+D3, crystals in which it moved by over 8 meV per atom typically came out 2% larger in volume than in r²SCAN+rVV10, and others 3% smaller. So this cell and its energy may be false.", "Magnetism: no moments survive from a start with parallel spins.", "Band gap (revPBE+D3): 0.51 eV, direct, at the zone-boundary point k = (1, 0, −0.5). Spin–orbit coupling, which is left out, may narrow or close this gap. In our tests on 266 insulators with bismuth, pooled over methods from PBE and r²SCAN to hybrids and G₀W₀, it took 0.45 eV off the gap in the median, and up to 1.7. Here k is in the reciprocal axes of the conventional cell."], "on_the_method": {"caveats": ["D3's coefficients for Pb aren't steady in this crystal. As its lengths go from 85% to 102%, their change moves D3's energy by 11.8 meV per atom, by the program s-dftd3. In our tests of HSE06+D3, crystals in which it moved by over 8 meV per atom typically came out 2% larger in volume than in r²SCAN+rVV10, and others 3% smaller. So this cell and its energy may be false.", "D3's coefficients change steeply with this crystal's size, which may have given it a false cell, energy, modulus or magnetic order."]}}, "run_times": {"this_calculation": ["The learned potential PET-MAD, first guess at the structure, which DFT may not use (24 atoms): 15 s on 4 vCPUs (AMD EPYC).", "revPBE+D3 single point, 2 runs (24 atoms, 20 k-points, spin-polarised): 56 to 58 s each on 4 vCPUs (AMD EPYC).", "revPBE+D3 single point, 2 runs (24 atoms, 80 k-points): 14 to 21 s each on 16 vCPUs.", "revPBE+D3 relaxation, 3 runs (24 atoms): from 23 s (40 k-points, 6 steps) to 37 s (40 k-points, 9 steps) on 16 vCPUs, summing to 84 s.", "revPBE+D3 single point with band energies, 2 runs (24 atoms, 40 k-points): 20 s (bands at 18 k-points) and 46 s (bands at 98 k-points) on 16 vCPUs (Intel Xeon).", "s-dftd3, D3 dispersion energies at several volumes (24 atoms): 2 s on 4 vCPUs (AMD EPYC).", "Together these used 58 vCPU-minutes."]}}